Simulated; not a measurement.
{"formula": "GdBe2B4O8(BO3)", "space_group": "Pna2_1", "property": "a calculation that gave no result", "of": {"calculation": "magnetocrystalline anisotropy", "settings": {"functional": "r2SCAN", "self-consistent": true}}, "method": {"name": "magnetocrystalline anisotropy, for the crystal as relaxed in r²SCAN", "program": "dft"}, "notes": ["The remaining notes are on the crystal's structure and ground state.", "The gap in r²SCAN is typically 20 to 30% too narrow, by our tests.", "r²SCAN can choose the wrong magnetic order, or give one to a crystal that really has none."], "caution": "The crystal's structure or ground state is in some doubt; see the notes after the results.", "structure": {"cell": {"a": 25.761, "b": 4.342, "c": 6.7}, "sites": [["Gd", "4a", 0.0805, 0.1391, 0.001], ["Be", "4a", 0.2075, 0.3354, 0.1389], ["Be", "4a", 0.2096, 0.8322, 0.9157], ["B", "4a", 0.0035, 0.4577, 0.412], ["B", "4a", 0.0577, 0.9686, 0.431], ["B", "4a", 0.1302, 0.8508, 0.6596], ["B", "4a", 0.1315, 0.6247, 0.3301], ["B", "4a", 0.2485, 0.8208, 0.2794], ["O", "4a", 0.0109, 0.7732, 0.4433], ["O", "4a", 0.0439, 0.2719, 0.3512], ["O", "4a", 0.0456, 0.6356, 0.9443], ["O", "4a", 0.0838, 0.0018, 0.6232], ["O", "4a", 0.0934, 0.8383, 0.2831], ["O", "4a", 0.1474, 0.4211, 0.1912], ["O", "4a", 0.1513, 0.647, 0.523], ["O", "4a", 0.1512, 0.9095, 0.8408], ["O", "4a", 0.2173, 0.9702, 0.1438], ["O", "4a", 0.2209, 0.471, 0.9141], ["O", "4a", 0.2484, 0.5066, 0.2801]], "relaxed_in": "r²SCAN", "starting_structure": "a measured one from the Crystallography Open Database"}, "ground_state": {"method": "r²SCAN", "program": "dft", "energy_above_hull_meV_per_atom": 0, "magnetic_order": "ferromagnetic", "kind_of_order_is_decided_in_this_method": false}, "notes_on_the_results": {"notes": ["The anisotropy is not settled, since the spins' response to spin–orbit coupling comes out unstable. An unstable response may be the method's fault, or the calculated collinear order may be no minimum.", "The remaining notes are on the crystal's structure and ground state.", "The magnetic order is undecided, since the lowest states are too close to rank with confidence."]}, "run_times": {"this_calculation": ["r²SCAN single point with force-theorem magnetic anisotropy, stopped by an error, 3 runs (76 atoms, 18 k-points, spin-polarised): 6.1 to 8.9 min each on 16 vCPUs (AMD EPYC), summing to 22 min."]}}